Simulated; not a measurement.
{"property": "capture of carriers at a defect's level", "host": "Hf₀.₅Zr₀.₅O₂ in hafnia's polar orthorhombic form, with Hf and Zr in alternate (001) planes", "formula": "HfZrO4", "space_group": "Pc", "defect": "Al on a site of Hf next to C on a site of O", "symbol": "Al_Hf–C_O", "level": "(-1/-2)", "lies_on": "site 2 of O's 4 kinds (2 Hf and 1 Zr at a mean 2.11 Å in the crystal)", "method": "Every value is calculated by DFT, and not measured, in our plane-wave PAW DFT code. Each is under its method's name: the screened hybrid HSE06; DD-r²SCAN, which is r²SCAN with a share of 1/ε∞ = 0.205 of unscreened exact exchange; the middle-range hybrid HISS; or plain r²SCAN, whose gap is too narrow. The cell has 144 sites, on r²SCAN's lattice, with one mean-value k-point and smooth cutoffs centred on 510 eV (HSE06 and HISS) and 540 eV (DD-r²SCAN and r²SCAN). Each charge's start came from a search of many sites, shapes and spins in r²SCAN and HSE06, on an earlier build. HSE06 relaxed those starts. To find two states that a downhill path joins, one charge's structure is then given the other charge and relaxed. Each method relaxed both states at those spins, and followed each along the line through the minima, with closed shells kept unpolarised. Lower electronic states were searched for at both minima's structures, and not at the other points. The points take a looser SCF tolerance than the default, which moved a test's energy by under 0.2 meV. Where the carrier leaves its orbital on the defect, the difference of the two curves is extended as a straight line. Levels have Kumagai and Oba's correction (Phys. Rev. B 89, 195205), and count from that method's own band edges. The ions beyond the cell are added, as a second vibration that a point charge displaces, to the relaxation energies, Huang–Rhys factors, light, barriers and cross-sections. Cross-sections follow Alkauskas, Yan and Van de Walle (Phys. Rev. B 90, 075202), on each method's anharmonic curves. All take HSE06's electron–phonon coupling with the bands within 26 meV of the edge, uncorrected for the cell's charge, and a point charge's Sommerfeld factor at HSE06's harmonic mean mass. That analysis is by our own code. There is no spin–orbit coupling, dispersion term, vibrational entropy or narrowing of the gap by vibrations.", "lab_check": {"result": "This kind missed most of the marks that were set before it was compared with measurements. Only its levels passed. The figures are HSE06's, mostly for Si, Ge and GaN, and no gate oxide or silicon nitride was checked.", "levels": "Passed in HSE06 and DD-r²SCAN, and missed in the other two. 55 of 57 were found, and missed by 0.13 eV on average (10% of the gap), and by up to 0.67. DD-r²SCAN's missed by 0.13, HISS's by 0.18 and r²SCAN's by 0.28. Differences within a host missed by 0.14 eV, which is 90% of their mean size, though those over 0.2 eV had the right sign in 93% of pairs. The only three in oxides (Ga₂O₃ and ZnO) were all about 0.4 eV too shallow (34 to 71% of their depth). HSE06's gaps of GaN and AlN are 8% too narrow, and the other hybrids' 5 to 16% too wide. Oxides' gaps may be further off.", "relaxation_energies": "Missed. 20 were too large by 0.17 eV on average (53% of the measured mean), as an offset and not a factor, and the other hybrids' were larger still. In GaN about 0.07 eV of that comes from how the measured ones are defined. Changes within a host were good to 28%, and those over 0.1 eV had the right sign in 96% of pairs. Ten phonon energies were 37% too low, largely as they leave out the ions beyond the cell.", "light": "Missed. All 16 energies were too low, by 0.45 eV on average (17%; DD-r²SCAN's missed by 12% and HISS's by 11%) and by up to 1.3 in ZnO, though changes over 0.2 eV within a host all had the right sign. Ten widths in GaN were within 11% on average, but their order was unreliable.", "cross_sections": "Missed badly. 30 of 44 got a value. The 16 that release under three times their relaxation energy were off by a median factor of 10, and by up to 10⁵. The other 14 were off by a median factor of about 6,000, and by up to 10¹⁰ or more, nearly all too low, as were all 7 at attractive centres.", "barriers": "Missed. The cross-sections' own had a value for only 11, which missed by 0.02 eV on average, or as much as their size. Of the 16 classical barriers on the curves, 8 were under 0.1 eV, and the rest were 0.12 to 2.3 eV. So a high barrier or a small cross-section here doesn't show that the real capture is slow."}, "known_error": "A random sample, of 69 levels of 25 defects, was repeated in HSE06 in a cell about twice as large, at one k-point. In gaps over 2 eV the levels moved by 0.3% of the gap on average, the relaxation energies by 1.5% of their mean and the barriers by 5% of theirs. In narrower gaps those were 1.3%, 7% and 27%, the last mostly in a few cases. Cross-sections typically moved under twofold, but at worst by over 10⁵ (in Ge). By the later, fuller set of those repeats, about one in nine distances between the minima, and one in seven Huang–Rhys factors, moved by 10% or more. Searching 26 crossings in all coordinates changed their barriers by about 20% of their mean, and lowered 5 by over 0.1 eV. In a small cell, VASP's HSE06 repeated 172 sums of the two relaxation energies to 0.3% of their mean in the wider gaps, and to 0.5% in the narrower. In one more it ended in another electronic state, and was 55% higher. A barrier that rests on an extended curve is rough. Searching 61 defects again, with three times the random moves, found a lower state at 7 of their 183 stable charges (4%).", "definitions": "Q is the mass-weighted distance along the straight line from the higher charge's minimum (x = 0) to the lower's (x = 1). A charge's relaxation energy is its energy at the other's structure above its own minimum. Its phonon energy is from the cell's curvature along Q about that minimum, and its Huang–Rhys factor counts the phonons in its relaxation. A barrier on the curves is the least classical energy at which the two states meet, with the carrier at its band's edge. Tunnelling or a crossing off the line can make a real activation energy far lower, and a repulsive centre's field adds to it. Marcus's is (released − λ)²/4λ, for the mean relaxation energy λ, where the two are within twofold. A capture is inverted if it releases more than the final charge's relaxation energy. Light's energies are vertical ones, between the level and that band's edge. They're given where they lie in the gap and both charges keep the carrier on the defect, and don't show that it glows. A width is at half height, for a Gaussian. It takes one vibration along the line for all those in the cell, and so is narrower than they would give wherever soft and stiff ones both take part. A cross-section is for direct capture by many phonons alone, into one final structure, and is the coefficient over √(3kT/m), with the density-of-states mass. It leaves out capture through excited or hydrogen-like states, other vibrations, Auger capture and light, so a real one can be far larger. The carrier is taken to be in its band, though many oxides trap holes by themselves. A host's atom between the sites, with an empty site beside it, has sometimes just swung aside by about 1 Å, with its bonds whole. A small v is a vacancy.", "notes_with_values_in_HSE06_unless_they_name_another_method": ["In this host HSE06 traps a hole with no defect, about 0.35 eV from its band's edge. So a defect binds one only by as much as its level is deeper than that.", "Some of these results are doubtful; see the notes after them."], "band_gap_eV": {"HSE06": 5.62, "DD-r²SCAN": 6.33, "HISS": 6.49, "r²SCAN": 4.47}, "level_above_valence_band_eV": {"HSE06": 3.2, "DD-r²SCAN": 3.48, "HISS": 3.85, "r²SCAN": 2.36}, "distance_between_the_minima_u½Å": {"HSE06": 2.61, "DD-r²SCAN": 2.58, "HISS": 2.5, "r²SCAN": 2.53}, "longest_move_of_an_atom_Å": {"HSE06": 0.23, "DD-r²SCAN": 0.21, "HISS": 0.19, "r²SCAN": 0.23}, "part_of_each_relaxation_energy_from_ions_beyond_the_cell_eV": 0.29, "states": [{"charge": -1, "net_spin_μB": 0, "structure_in_HSE06": "One C lies on a 3-fold site of O, with 1 Al at 2.01 Å, 1 Hf at 2.30 Å, 1 Zr at 2.35 Å and 7 O at 2.48 to 2.94 Å. One Al lies 0.32 Å from a 7-fold site of Hf, with 5 O at 1.95 to 2.07 Å and 1 C at 2.01 Å. Those two atoms are 2.01 Å apart.", "relaxation_energy_eV": {"HSE06": 1.16, "DD-r²SCAN": 1.19, "HISS": 1.23, "r²SCAN": 1.07}, "phonon_energy_meV": {"HSE06": 32, "DD-r²SCAN": 33, "HISS": 35, "r²SCAN": 32}, "Huang_Rhys_factor": {"HSE06": 31.0, "DD-r²SCAN": 31.0, "HISS": 30.0, "r²SCAN": 28.0}}, {"charge": -2, "net_spin_μB": 1, "structure_in_HSE06": "One C lies on a 3-fold site of O, with 1 Al at 2.00 Å, 1 Zr at 2.16 Å, 1 Hf at 2.21 Å and 3 O at 2.68 to 2.78 Å. One Al lies 0.30 Å from a 7-fold site of Hf, with 5 O at 1.94 to 2.11 Å and 1 C at 2.00 Å. Those two atoms are 2.00 Å apart.", "relaxation_energy_eV": {"HSE06": 1.2, "DD-r²SCAN": 1.2, "HISS": 1.2, "r²SCAN": 1.13}, "phonon_energy_meV": {"HSE06": 35, "DD-r²SCAN": 35, "HISS": 36, "r²SCAN": 35}, "Huang_Rhys_factor": {"HSE06": 30.0, "DD-r²SCAN": 29.0, "HISS": 29.0, "r²SCAN": 28.0}}], "electron_capture": {"reaction": "Al_Hf–C_O(-1) + e⁻ → Al_Hf–C_O(-2)", "centre": "repulsive", "energy_released_eV": {"HSE06": 2.42, "DD-r²SCAN": 2.85, "HISS": 2.65, "r²SCAN": 2.1}, "barrier_rests_on_an_extended_curve_in": "r²SCAN", "Marcus's_barrier_eV": {"HSE06": 0.33, "DD-r²SCAN": 0.57, "HISS": 0.42, "r²SCAN": 0.23}, "emitted_light_eV": {"HSE06": 1.22, "DD-r²SCAN": 1.65, "HISS": 1.44, "r²SCAN": 0.97}, "its_width_at_0_K_eV": {"HSE06": 0.54, "DD-r²SCAN": 0.54, "HISS": 0.55, "r²SCAN": 0.53}, "absorbed_light_that_frees_the_carrier_eV": {"HSE06": 3.59, "DD-r²SCAN": 4.04, "HISS": 3.88, "r²SCAN": 3.17}, "doubts_on_the_cross_section": "With the coupling at Al_Hf–C_O(-1) instead, HSE06 gives 2.5e-21 cm².", "direct_multiphonon_cross_section_at_300_K_cm²": {"HSE06": 5.8e-20, "DD-r²SCAN": 1.4e-22, "HISS": 2.6e-21, "r²SCAN": 8.1e-19}, "its_range_among_the_hybrids_in_decades": 2.6, "in_HSE06": {"coupling_eV_per_u½Å": 0.022, "coupling_taken_at": "Al_Hf–C_O(-2)", "Sommerfeld_factor_at_300_K": 0.015, "coefficient_at_300_K_cm³_per_s": 5.1e-13, "cross_section_cm²": {"150 K": 3e-21, "450 K": 4.7e-19}, "its_activation_energy_near_300_K_eV": 0.13}}, "hole_capture": {"reaction": "Al_Hf–C_O(-2) + h⁺ → Al_Hf–C_O(-1)", "centre": "attractive", "energy_released_eV": {"HSE06": 3.2, "DD-r²SCAN": 3.48, "HISS": 3.85, "r²SCAN": 2.36}, "Marcus's_barrier_eV": {"HSE06": 0.86, "DD-r²SCAN": 1.09, "HISS": 1.42, "r²SCAN": 0.36}, "emitted_light_eV": {"HSE06": 2.03, "DD-r²SCAN": 2.29, "HISS": 2.61, "r²SCAN": 1.3}, "its_width_at_0_K_eV": {"HSE06": 0.54, "DD-r²SCAN": 0.55, "HISS": 0.57, "r²SCAN": 0.51}, "absorbed_light_that_frees_the_carrier_eV": {"HSE06": 4.39, "DD-r²SCAN": 4.68, "HISS": 5.05, "r²SCAN": 3.5}, "doubts_on_the_cross_section": "An attractive centre often captures much faster through its hydrogen-like states.", "direct_multiphonon_cross_section_at_300_K_cm²": {"HSE06": 2.5e-22, "DD-r²SCAN": 4.8e-24, "HISS": "under 1e-24", "r²SCAN": 9.7e-18}, "in_HSE06": {"coupling_eV_per_u½Å": 0.025, "coupling_taken_at": "Al_Hf–C_O(-1)", "Sommerfeld_factor_at_300_K": 18.0, "coefficient_at_300_K_cm³_per_s": 1.9e-15, "cross_section_cm²": {"150 K": 2.4e-23, "450 K": 3.9e-21}, "its_activation_energy_near_300_K_eV": 0.15}}, "agreement_between_methods": {"the_level_lies": {"in the gap's upper half": "HSE06, DD-r²SCAN, HISS and r²SCAN"}, "the_lower_barrier_on_the_curves_is": {"the electron's": "HSE06, DD-r²SCAN, HISS and r²SCAN"}, "the_electron's_capture_is": {"inverted": "HSE06, DD-r²SCAN, HISS and r²SCAN"}, "the_hole's_capture_is": {"inverted": "HSE06, DD-r²SCAN, HISS and r²SCAN"}, "range_of_λ_among_the_hybrids_as_percent_of_its_mean": 3}, "atoms_in_HSE06": {"orbital_that_takes_the_carrier": "By Löwdin's projections at x = 0.5 and one k-point, which can make like atoms differ, it has 62% on C1 (mostly p), 8% on Zr1 (mostly d) and 6% on O6 (mostly p), and 1% on the half of the atoms that is furthest from the defect.", "bonds_and_near_distances_that_change_most_Å_from_-1_to_-2": ["Zr1–C1 2.345 → 2.163", "O8–Zr1 2.339 → 2.509", "O6–Hf2 2.296 → 2.132", "Zr2–C1 3.139 → 3.040", "Zr1–O7 2.148 → 2.243", "Hf1–C1 2.298 → 2.205"], "columns": "atom | place at x = 0, in Å from the defect's middle | move to x = 1, in Å | moments at x = 0 and 1, in μB | Bader charges likewise", "nearest_atoms": ["Al1 | 0.54 -0.72 0.45 | 0.01 0.08 -0.03 | 0.00 0.03 | 2.54 2.53", "O1 | 0.87 0.29 2.08 | 0.01 0.01 -0.01 | 0.00 0.00 | -1.44 -1.45", "O2 | 1.62 -1.99 1.47 | -0.01 0.02 -0.02 | 0.00 0.00 | -1.45 -1.45", "O3 | -0.93 -1.68 1.36 | -0.02 0.02 0.00 | 0.00 0.00 | -1.46 -1.45", "O4 | 2.02 0.34 -0.43 | 0.09 -0.03 0.00 | 0.00 0.03 | -1.42 -1.44", "O5 | 1.31 -1.99 -0.99 | 0.01 0.01 -0.02 | 0.00 0.00 | -1.45 -1.45", "Hf1 | -2.27 2.06 0.25 | 0.03 -0.07 -0.03 | 0.00 0.06 | 2.67 2.63", "Zr1 | -0.02 1.97 -2.37 | -0.03 -0.08 0.11 | 0.00 0.11 | 2.64 2.56", "O6 | -2.98 0.32 -0.51 | -0.23 0.02 0.01 | 0.00 0.05 | -1.34 -1.38", "Zr2 | -2.59 -0.69 -2.35 | 0.00 0.05 0.07 | 0.00 0.03 | 2.73 2.72", "O7 | -1.04 3.38 -3.62 | -0.01 -0.01 0.01 | 0.00 0.01 | -1.39 -1.40", "O8 | 1.63 3.05 -3.63 | 0.04 0.03 -0.02 | 0.00 0.00 | -1.39 -1.38", "Hf2 | -4.92 -0.68 0.23 | -0.03 0.01 -0.01 | 0.00 0.01 | 2.77 2.77"]}, "curves_in_HSE06": {"columns": "x | Q in u½Å | the cell's energy in eV above its own minimum, of Al_Hf–C_O(-1) | of Al_Hf–C_O(-2). Brackets mark a point that the curve leaves out, as one charge's electrons are changing their state there or before it, and a dash one that wasn't obtained.", "points": ["-1.75 | -4.56 | 2.603 | –", "-0.84 | -2.19 | 0.599 | 2.912", "-0.40 | -1.05 | 0.138 | 1.746", "0.00 | 0.00 | 0.000 | 0.912", "0.25 | 0.65 | 0.054 | 0.523", "0.50 | 1.30 | 0.216 | 0.237", "0.75 | 1.96 | 0.490 | 0.060", "1.00 | 2.61 | 0.878 | 0.000", "1.38 | 3.61 | 1.701 | 0.149", "1.76 | 4.60 | 2.794 | 0.612", "2.14 | 5.59 | 4.134 | 1.409", "2.54 | 6.61 | (5.761) | 2.611"]}, "host_crystal": {"primitive_cell_Å": ["0.0000 5.0511 0.0000", "-0.0077 0.0000 5.0781", "5.2654 0.0000 -0.0080"], "supercell_matrix": [[-2, 1, -1], [1, -2, -1], [-1, -2, 1]], "nearest_image_Å": 12.5, "means_over_directions_in_r²SCAN": {"optical_permittivity": 4.88, "static_permittivity": 23.6, "mean_longitudinal_optical_phonon_meV": 83}, "masses_of_one_band_and_valley_in_HSE06": {"electron": {"density_of_states": 1.8, "harmonic_mean": 1.8}, "hole": {"density_of_states": 2.5, "harmonic_mean": 1.7}}}, "notes_on_the_results": {"notes_with_values_in_HSE06_unless_they_name_another_method": ["This Al_Hf–C_O(-1) lies 0.36 eV above the lowest that was found at that charge, and so is metastable. The level between the two charges' lowest states is at 3.56 eV from the valence band's edge.", "Al_Hf–C_O(-1) is never the lowest charge (a negative U), by at least 0.16 eV: 0 and -3 are equal at 3.58 eV from the valence band's edge, though their lowest states and its own aren't all on one kind of site.", "At its own structure Al_Hf–C_O(-1) has a lower electronic state than the one whose values are given: by 0.09 eV in HSE06 (net spin 0 μB), 0.23 eV in DD-r²SCAN (net spin 0 μB), 0.17 eV in HISS (net spin 0 μB) and 0.15 eV in r²SCAN (net spin 0 μB).", "At the other charge's structure Al_Hf–C_O(-1) has a lower electronic state than the one whose values are given: by 0.33 eV in HSE06 (net spin 2 μB), 0.48 eV in DD-r²SCAN (net spin 2 μB), 0.43 eV in HISS (net spin 2 μB) and 0.35 eV in r²SCAN (net spin 2 μB).", "Al_Hf–C_O(-2) is never the lowest charge (a negative U), by at least 0.14 eV: 0 and -3 are equal at 3.58 eV from the valence band's edge, though their lowest states and its own aren't all on one kind of site."]}, "run_times": ["HSE06 relaxation and search for lower electronic states in our DFT code, 4 runs (144 atoms): 30 to 227 s each on one H100.", "HSE06 in our DFT code: both charges' relaxations, the points of both curves, and the searches for lower electronic states (144 atoms): 492 s on one H100.", "HSE06 relaxation of the perfect supercell, and band edges in the primitive cell, in our DFT code (144 atoms): 24 s on one H200.", "HSE06 electron–phonon couplings with the band edges in our DFT code (144 atoms): 143 s on one H100.", "DD-r²SCAN in our DFT code: both charges' relaxations, the points of both curves, and the searches for lower electronic states (144 atoms): 509 s on one H100.", "DD-r²SCAN relaxation of the perfect supercell, and band edges in the primitive cell, in our DFT code (144 atoms): 24 s on one H200.", "HISS in our DFT code: both charges' relaxations, the points of both curves, and the searches for lower electronic states (144 atoms): 583 s on one H100.", "HISS relaxation of the perfect supercell, and band edges in the primitive cell, in our DFT code (144 atoms): 34 s on one H200.", "r²SCAN in our DFT code: both charges' relaxations, the points of both curves, and the searches for lower electronic states (144 atoms): 1,706 s on 32 vCPUs (Intel Xeon 6975P-C).", "r²SCAN relaxation of the perfect supercell, and band edges in the primitive cell, in our DFT code (144 atoms): 17 s on 32 vCPUs (AMD EPYC)."]}